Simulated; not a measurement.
{"formula": "Fe2TiO4", "space_group": "C2/c", "property": "magnetic ground state among collinear orders", "method": {"name": "r²SCAN+U (U = 2.5 eV on Fe and 1.4 eV on Ti)", "program": "dft", "known_error": "On oxides and halides with a U in our tests, it told rightly whether a magnet has a net moment or is an antiferromagnet in 158 of 184, missed measured ordered moments by 0.3 μB on average, and gave an order to 10 of 11 that really have none. Its competing phases and elements may have used one too. Put on one zero, their energies agreed within 0.13 meV per atom in nine of ten, but about one magnetic run in fifty ended in another state."}, "notes": ["The moments are spins alone, and a site's is that within a sphere whose radius is about 0.4 of its atom's shortest bond.", "A label such as Fe1 counts that element's sites, in the structure's order.", "In our tests on oxides, the gap in r²SCAN with a U missed measured ones by 0.5 eV on average, and was about as often too wide as too narrow."], "caution": "Some of these results are doubtful; see the notes after them.", "structure": {"cell": {"a": 10.361, "b": 6.146, "c": 10.282, "beta": 106.91}, "sites": [["Fe", "4a", 0, 0, 0], ["Fe", "4c", 0.25, 0.25, 0], ["Fe", "8f", 0.1842, 0.2514, 0.3078], ["Ti", "4b", 0, 0.5, 0], ["Ti", "4e", 0, 0.7635, 0.25], ["O", "8f", 0.1083, 0.2592, 0.1032], ["O", "8f", 0.1094, 0.4828, 0.8736], ["O", "8f", 0.1114, 0.2752, 0.6215], ["O", "8f", 0.1178, 0.0326, 0.8598]], "relaxed_in": "r²SCAN+U (U = 2.5 eV on Fe and 1.4 eV on Ti)", "starting_structure": "a calculated one from the Materials Project"}, "values": {"magnetic_order": "ferrimagnetic", "kind_of_order_is_decided_in_this_method": true, "net_moment_μB_per_formula_unit": 0.0, "site_moments_μB": {"Fe1": 3.43, "Fe2": 3.41, "Fe3": -3.34, "Ti2": -0.04, "O1": 0.05}, "list_of_orders": [{"order": "the ground state's order (spins opposed in none of the Fe1–Fe2 pairs at 3.02 Å, all of the Fe2–Fe3 pairs at 3.45 Å and none of the Fe3–Fe3 pairs at 3.67 Å)", "energy_meV_per_magnetic_atom": -26}, {"order": "spins opposed in half of the Fe1–Fe2 pairs at 3.02 Å, all of the Fe2–Fe3 pairs at 3.45 Å and all of the Fe3–Fe3 pairs at 3.67 Å", "energy_meV_per_magnetic_atom": -22}, {"order": "spins opposed in half of the Fe1–Fe2 pairs at 3.02 Å, all of the Fe2–Fe3 pairs at 3.45 Å and none of the Fe3–Fe3 pairs at 3.67 Å", "energy_meV_per_magnetic_atom": -21}, {"order": "spins opposed in all of the Fe1–Fe2 pairs at 3.02 Å, none of the Fe2–Fe3 pairs at 3.45 Å and all of the Fe3–Fe3 pairs at 3.67 Å", "energy_meV_per_magnetic_atom": -17.9}, {"order": "parallel spins", "energy_meV_per_magnetic_atom": 0}]}, "measured": ["Measured on Fe2TiO4 (spinel, Fd-3m): saturation moment per atom 0.0514 μB.", "Measured on Fe2TiO4 (ulvöspinel, Fd-3m): saturation moment per atom 0.029 μB (in a saturating field, approximate; weak net moment of a nominal antiferromagnet)."], "ground_state": {"method": "r²SCAN+U", "program": "dft", "energy_above_hull_meV_per_atom": 9}, "notes_on_the_results": {"notes": ["By their coarse meshes of k-points, the list's energies can be several meV off.", "The lowest calculated mixture of competing phases rests on the fitted energy of Fe, with which that metal's compounds are usually off by 0.1 eV for each of its atoms, and seldom by over 0.3. Alloys and other metal-rich compounds of Fe are left out in r²SCAN+U, and one of them might lower the mixture.", "Spins are parallel out to 3.01 Å, and opposed in all of the Fe2–Fe3 pairs at 3.43 Å and in all of the Fe1–Fe3 pairs at 3.48 Å.", "This is the lowest state found from 54 collinear starts. The list's distances and energies, per Fe, are from rougher runs with fewer k-points, on the structure relaxed from parallel spins. With the two compared states relaxed and with the full k-points, this state lies 28 meV per Fe below parallel spins. The list leaves out further states, from −21 up.", "The electrons with a U may settle in several states, and this is the lowest that a search found in this cell."]}}